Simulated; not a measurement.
{"material": "amorphous Sb₄₃Si₂₀Te₃₇", "family": "selector and phase-change alloys", "design": {"base": "Sb", "second": "Si", "second_percent": 20, "third": "Te", "third_percent": 37, "fourth": null, "fourth_percent": 0}, "nominal_atomic_percent": {"Sb": 43.0, "Si": 20.0, "Te": 37.0}, "method": "One cell of this glass, which learned potentials quenched from the melt and DFT then relaxed. One cell's values scatter about the glass's. The melts were cooled under a load, which was chosen to bring six trial glasses near their measured densities. So fast a quench leaves more disorder than a real glass has, and the composition may really crystallise or unmix. VASP then calculated the cells in r²SCAN+rVV10 at one k-point, without spin. A cell counts as relaxed if no force is over 0.15 eV/Å. A learned potential proposes how the ions follow a strain or a field, and directions in which it slides are pinned. That can leave one cell's modulus a fifth too high. The moduli are Voigt's averages, an upper bound. Neighbours are counted within 0.4 Å of the sum of their covalent radii but not across four-membered rings, and their means are over the atoms. The mean bond length averages each kind of bond's median. The formation energy is from the elements' crystals and molecules, whose runs had their own cutoff and k-meshes, with no correction. The electrons' responses are plain r²SCAN's. The spectrum is of independent electrons on a finer mesh, with the empty bands raised by HSE06's shift. Tauc's line is fitted where α is 100,000 to 400,000 per cm. The index is at 1550 nm, from that spectrum alone. The index leaves out the defects' absorption, below the Tauc gap or under 0.25 eV in r²SCAN. A nearly gapless cell's index can be a fifth from the others'.", "check_against_measurements": {"summary": "Against measurements on chalcogenide films and glasses, this method's mean error, and its root-mean-square error in a change, were: density 3% low and 4% (32 cases, and 1 with no value); Young's modulus 14% low and 20% (32 cases); index 7% high and 11% (18 cases); dielectric constant κ 4% high and 24% (8 cases, and 2 with no value); Tauc gap 22% low and 29% (27 cases). Over amorphous materials of all sorts, they were 1% high and 2% for 50 bond lengths, and 1% high and 13% for 53 coordination numbers. Between like materials the Tauc gap did no better than predicting no change. There were too few cases to judge dielectric constant κ. No formation energy or thermal conductivity was compared.", "properties": {"density": {"bar": "met", "least_change_taken_as_resolved": "10%"}, "Young's modulus": {"bar": "missed, with an error in a change of 20%, against a bar of 13% and 44% for predicting no change", "least_change_taken_as_resolved": "22%"}, "refractive index": {"bar": "missed, with an error in a change of 11%, against a bar of 3.5% and 22% for predicting no change", "least_change_taken_as_resolved": "13%"}, "mean bond length": {"bar": "missed, with an error in a change of 2.7% among films, against a bar of 2% and 22% for predicting no change", "least_change_taken_as_resolved": "4%"}, "mean coordination number": {"bar": "missed, with an error in a change of 13% (15% among films), against a bar of 10% and 69% for predicting no change", "least_change_taken_as_resolved": "17%"}}, "failed": {"Tauc gap, between like materials": "an error in a change of 29%, against a bar of 9% and 24% for predicting no change"}}, "atoms_in_the_cell": {"Sb": 42, "Si": 20, "Te": 36}, "density_g_per_cm3": 5.158, "youngs_modulus_gpa": 23.326, "mean_coordination": 2.939, "mean_bond_length_angstrom": 2.721, "formation_energy_ev_per_atom": 0.067, "refractive_index": 4.281, "tauc_gap_ev": 0.767, "bulk_modulus_gpa": 18.098, "shear_modulus_gpa": 9.075, "hse06_gap_between_levels_at_gamma_ev": 0.928, "failures": ["It gave no response to a field. Its Born charges missed their sum rule by over 0.1 e an atom, as a stalled run's can, and it is left out."], "structure_from_the_learned_potential": {"cubic_cell_side_angstrom": 14.772, "positions_angstrom": {"Sb": [[1.589, 4.598, 2.763], [12.698, 11.417, 7.802], [6.834, 8.457, 10.917], [6.16, 10.713, 0.753], [11.646, 14.615, 8.989], [7.594, 1.526, 8.622], [8.101, 12.273, 8.701], [8.811, 10.06, 2.873], [10.338, 7.122, 13.382], [10.832, 9.589, 9.305], [5.178, 7.335, 13.0], [7.303, 5.601, 8.451], [10.914, 11.618, 1.633], [6.944, 1.273, 0.905], [10.17, 7.575, 2.048], [2.548, 0.361, 0.123], [12.893, 1.928, 7.299], [4.052, 10.059, 13.516], [2.37, 2.162, 12.625], [13.135, 6.195, 1.121], [5.901, 11.12, 11.553], [7.031, 7.15, 4.567], [6.976, 7.935, 0.371], [11.911, 8.487, 4.174], [12.884, 8.13, 12.458], [3.92, 11.982, 9.646], [13.251, 10.834, 3.123], [10.082, 10.357, 5.454], [14.63, 11.899, 13.839], [14.305, 9.436, 6.369], [11.095, 6.515, 6.405], [1.184, 5.893, 0.231], [12.02, 3.833, 3.353], [4.137, 4.072, 14.049], [14.418, 11.617, 10.213], [2.794, 6.196, 10.67], [0.717, 5.485, 8.72], [5.498, 5.262, 6.193], [6.081, 3.56, 10.137], [14.448, 2.396, 2.623], [9.353, 4.094, 7.035], [14.496, 6.898, 3.631]], "Si": [[3.602, 1.028, 8.997], [14.407, 7.852, 8.457], [2.753, 12.127, 5.343], [13.078, 13.758, 12.814], [12.123, 7.414, 8.699], [5.057, 12.419, 5.681], [12.773, 0.12, 0.09], [1.518, 14.063, 5.923], [5.03, 1.07, 5.503], [10.629, 0.427, 1.078], [11.234, 3.477, 8.708], [2.106, 10.056, 6.369], [5.404, 0.372, 7.715], [11.854, 5.403, 9.895], [3.57, 8.212, 2.851], [5.666, 12.83, 7.872], [2.853, 9.81, 8.613], [12.354, 10.393, 11.259], [4.631, 10.275, 2.794], [0.841, 9.374, 9.768]], "Te": [[4.36, 7.739, 8.845], [1.571, 8.42, 11.975], [14.024, 4.752, 11.037], [2.792, 7.822, 5.258], [11.03, 12.339, 12.237], [5.166, 14.094, 14.618], [10.971, 1.926, 5.22], [10.141, 2.856, 1.311], [10.436, 13.912, 3.226], [1.672, 8.516, 1.232], [8.884, 5.448, 3.427], [6.827, 3.306, 13.711], [14.298, 13.421, 1.505], [13.976, 0.565, 11.166], [7.554, 14.243, 10.619], [9.711, 5.429, 11.233], [13.693, 5.083, 5.693], [10.418, 1.94, 10.528], [2.576, 1.321, 4.769], [13.924, 13.661, 5.367], [9.478, 14.019, 6.983], [12.952, 9.016, 0.471], [2.285, 12.827, 12.948], [2.655, 11.882, 2.818], [4.364, 0.666, 11.356], [3.76, 2.665, 1.7], [8.727, 9.407, 12.996], [8.637, 8.331, 6.84], [8.842, 14.44, 14.242], [5.957, 10.224, 4.967], [13.952, 2.358, 14.604], [3.715, 3.508, 8.534], [5.058, 6.326, 2.205], [6.174, 14.063, 4.14], [1.431, 14.601, 8.422], [6.541, 2.986, 4.871]]}}, "structure_relaxed_by_dft": {"cubic_cell_side_angstrom": 14.897, "positions_angstrom": {"Sb": [[1.6, 4.397, 2.718], [12.802, 11.403, 7.922], [6.899, 8.668, 11.227], [6.277, 10.673, 0.894], [11.807, 0.239, 9.339], [7.573, 1.308, 8.309], [7.794, 12.058, 8.809], [9.069, 10.591, 3.195], [10.344, 7.359, 13.706], [10.934, 9.713, 9.472], [5.174, 7.582, 13.291], [7.385, 5.617, 8.398], [11.305, 11.85, 1.829], [6.954, 1.259, 0.833], [10.4, 8.237, 2.194], [2.512, 0.337, 14.842], [13.096, 2.403, 7.776], [4.093, 10.236, 13.831], [2.4, 2.238, 12.635], [13.296, 6.296, 1.188], [5.832, 11.312, 11.746], [7.206, 7.184, 4.551], [7.172, 7.965, 0.445], [12.38, 8.812, 4.304], [12.888, 8.264, 12.676], [3.774, 12.005, 9.813], [13.765, 11.212, 3.249], [10.324, 10.659, 5.836], [14.66, 12.123, 13.854], [14.475, 9.418, 6.573], [11.157, 6.703, 6.455], [1.131, 5.747, 0.235], [12.162, 3.771, 3.569], [4.081, 4.126, 14.152], [14.57, 11.649, 10.367], [2.826, 6.171, 10.738], [0.71, 5.512, 8.815], [5.658, 5.228, 6.121], [6.207, 3.376, 9.866], [14.467, 2.33, 2.424], [9.512, 4.29, 6.968], [14.605, 7.076, 3.714]], "Si": [[3.504, 0.985, 8.925], [14.491, 7.868, 8.654], [2.768, 11.979, 5.324], [13.055, 13.927, 12.834], [12.184, 7.529, 8.809], [5.018, 12.379, 5.744], [12.793, 0.31, 14.792], [1.506, 13.899, 5.829], [4.919, 0.942, 5.472], [10.701, 0.574, 0.982], [11.157, 3.762, 8.893], [2.168, 9.965, 6.452], [5.289, 0.225, 7.675], [11.856, 5.622, 10.102], [3.748, 8.039, 2.977], [5.463, 12.814, 7.96], [2.843, 9.79, 8.732], [12.455, 10.526, 11.431], [4.752, 10.139, 2.917], [0.839, 9.374, 9.946]], "Te": [[4.437, 7.803, 9.036], [1.661, 8.366, 12.1], [14.062, 4.841, 11.136], [2.88, 7.685, 5.389], [11.044, 12.571, 12.119], [5.16, 14.233, 14.609], [11.487, 1.791, 5.535], [10.124, 2.918, 1.513], [10.693, 14.223, 3.167], [1.977, 8.293, 1.203], [9.306, 5.854, 3.355], [6.768, 3.321, 13.787], [14.391, 13.804, 1.296], [14.008, 0.564, 11.089], [7.732, 14.332, 10.449], [9.756, 5.715, 11.498], [13.847, 5.186, 5.742], [10.25, 2.219, 10.692], [2.446, 1.119, 4.706], [13.958, 13.473, 5.231], [9.192, 13.178, 6.653], [13.6, 9.024, 0.375], [2.052, 13.267, 12.774], [2.746, 11.714, 2.813], [4.33, 0.674, 11.289], [3.725, 2.758, 1.724], [8.82, 9.695, 13.214], [8.77, 8.507, 6.958], [8.886, 14.625, 14.325], [5.985, 10.181, 5.153], [13.888, 2.603, 14.547], [3.724, 3.474, 8.422], [5.393, 6.259, 2.281], [6.045, 14.036, 4.127], [1.359, 14.503, 8.311], [6.588, 2.799, 4.935]]}}, "run_times": ["melt and quench on a learned NEP in LAMMPS, and an anneal on PET-MAD-S 1.6, 6 runs (98 to 102 atoms): 706 to 935 s each on 4 vCPUs (AMD EPYC, Intel Xeon).", "r²SCAN+rVV10 relaxation in VASP, 6 runs (98 to 102 atoms): 685 to 1,227 s each on 16 vCPUs (AMD EPYC, Intel Xeon).", "r²SCAN response to a field in VASP, with no result: 10,847 s on 16 vCPUs (AMD EPYC).", "r²SCAN+rVV10 elastic constants in VASP, 6 runs (98 to 102 atoms): 789 to 2,155 s each on 16 vCPUs (AMD EPYC, Intel Xeon).", "HSE06 levels in VASP, 4 runs (98 to 102 atoms): 169 to 206 s each on 16 vCPUs (AMD EPYC).", "r²SCAN optical spectrum in VASP, 4 runs (98 to 102 atoms): 532 to 1,103 s each on 16 vCPUs (AMD EPYC).", "r²SCAN response to a field in VASP, 3 runs (98 to 102 atoms): 3,504 to 6,150 s each on 16 vCPUs (AMD EPYC, Intel Xeon).", "r²SCAN+rVV10 force constants in VASP (102 atoms): 505 s on 16 vCPUs (AMD EPYC)."]}